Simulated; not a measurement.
{"material": "amorphous Ti₃₉Al₃₇Hf₂₄ oxide", "family": "amorphous high-κ oxides", "design": {"base": "Hf", "second": "Al", "second_percent": 37, "third": "Ti", "third_percent": 39, "fourth": null, "fourth_percent": 0, "nitrogen": 0}, "nominal_atomic_percent": {"Al": 13.14, "Hf": 8.53, "O": 64.48, "Ti": 13.85}, "method": "One cell of this glass, which learned potentials quenched from the melt and DFT then relaxed. One cell's values scatter about the glass's. Springs kept the hot anions from pairing. So fast a quench leaves more disorder than a real glass has, and the composition may really crystallise or unmix. VASP then calculated the cells in r²SCAN+rVV10 at one k-point, without spin. A cell counts as relaxed if no force is over 0.15 eV/Å. A learned potential proposes how the ions follow a strain or a field, and directions in which it slides are pinned. That can leave one cell's modulus a fifth too high. The moduli are Voigt's averages, an upper bound. Neighbours are counted within 1.32 times the cation's usual distance to its three nearest anions, and their means are over the cations. The mean bond length averages each kind of bond's median. The formation energy is from the elements' crystals and molecules, whose runs had their own cutoff and k-meshes, with no correction. The electrons' responses are plain r²SCAN's. The spectrum is of independent electrons on a finer mesh, with the empty bands raised by HSE06's shift. Tauc's line is fitted where α is 30,000 to 200,000 per cm, and no gap is given where it ends well below the cells' lowest transitions. The index is at 633 nm, from ε∞ in a finite field, with that spectrum's dispersion.", "check_against_measurements": {"summary": "Against measurements on dense films and bulk glasses of oxides and oxynitrides, this method's mean error, and its root-mean-square error in a change, were: density 1% low and 5% (45 cases); Young's modulus 18% low and 21% (29 cases); index 1% high and 3% (34 cases); dielectric constant κ 3% low and 37% (76 cases); Tauc gap 13% low and 23% (31 cases, and 1 with no value). Over amorphous materials of all sorts, they were 1% high and 2% for 50 bond lengths, and 1% high and 13% for 53 coordination numbers. No formation energy or thermal conductivity was compared.", "properties": {"density": {"bar": "met", "least_change_taken_as_resolved": "12%"}, "Young's modulus": {"bar": "missed, with an error in a change of 21% (23% among films), against a bar of 11% and 64% for predicting no change", "least_change_taken_as_resolved": "26%"}, "refractive index": {"bar": "missed, with an error in a change of 4.1% among films, against a bar of 3.5% and 19% for predicting no change", "least_change_taken_as_resolved": "7%"}, "dielectric constant κ": {"bar": "missed, with an error in a change of 37% (45% among films), against a bar of 15% and 90% for predicting no change", "least_change_taken_as_resolved": "57%"}, "Tauc gap": {"bar": "missed, with an error in a change of 23%, against a bar of 9% and 39% for predicting no change", "least_change_taken_as_resolved": "26%"}, "mean bond length": {"bar": "missed, with an error in a change of 2.7% among films, against a bar of 2% and 22% for predicting no change", "least_change_taken_as_resolved": "4%"}, "mean coordination number": {"bar": "missed, with an error in a change of 13% (15% among films), against a bar of 10% and 69% for predicting no change", "least_change_taken_as_resolved": "17%"}}}, "atoms_in_the_cell": {"Al": 14, "Hf": 9, "O": 67, "Ti": 14}, "density_g_per_cm3": 5.271, "mean_coordination": 5.541, "mean_bond_length_angstrom": 1.959, "formation_energy_ev_per_atom": -3.372, "static_dielectric_constant": 18.924, "refractive_index": 2.082, "tauc_gap_ev": 4.309, "electronic_dielectric_constant": 4.165, "hse06_gap_between_levels_at_gamma_ev": 4.339, "failures": ["It gave no elastic constants. They came out unstable, which this method's noise can cause."], "structure_from_the_learned_potential": {"cubic_cell_side_angstrom": 10.562, "positions_angstrom": {"Al": [[1.819, 1.076, 10.042], [0.412, 3.457, 0.338], [6.716, 2.296, 1.203], [0.697, 0.321, 7.384], [4.095, 5.571, 7.894], [1.287, 9.856, 4.701], [3.142, 7.808, 6.165], [4.619, 2.058, 10.255], [0.086, 9.143, 9.612], [10.497, 4.862, 8.308], [7.169, 0.969, 4.137], [3.405, 3.162, 1.891], [2.755, 1.596, 4.773], [4.168, 0.177, 3.059]], "Hf": [[8.027, 7.767, 10.368], [7.936, 9.927, 7.595], [8.793, 1.924, 9.568], [4.01, 7.643, 1.667], [1.001, 7.041, 3.817], [6.186, 2.591, 7.084], [2.856, 8.764, 9.023], [10.377, 7.64, 7.012], [9.764, 0.245, 1.806]], "O": [[5.54, 4.179, 4.651], [1.153, 0.696, 5.743], [6.986, 9.437, 9.452], [0.956, 9.175, 7.965], [1.157, 4.718, 9.794], [9.206, 8.382, 8.626], [2.519, 7.854, 2.915], [7.039, 6.58, 8.922], [5.736, 10.378, 6.976], [8.349, 1.301, 0.896], [8.408, 10.506, 3.224], [7.22, 8.188, 4.132], [5.056, 3.231, 1.023], [4.323, 8.107, 10.236], [2.811, 10.423, 4.128], [1.505, 8.276, 5.536], [6.872, 4.229, 7.915], [4.773, 5.052, 9.419], [4.251, 9.703, 1.676], [2.021, 1.142, 8.274], [1.817, 3.104, 4.712], [7.011, 2.359, 2.928], [9.697, 9.445, 6.209], [9.719, 7.127, 5.062], [9.567, 6.218, 10.383], [6.388, 8.32, 1.179], [3.537, 4.613, 3.005], [7.24, 3.203, 10.303], [1.039, 6.039, 7.221], [2.933, 6.21, 0.786], [3.266, 9.506, 7.087], [9.733, 3.884, 1.602], [0.241, 1.68, 0.108], [1.566, 9.956, 10.35], [9.269, 3.57, 4.332], [1.179, 7.632, 9.8], [9.189, 5.893, 7.426], [7.725, 5.163, 5.562], [0.098, 3.884, 6.734], [5.201, 6.643, 2.961], [2.983, 2.062, 0.299], [7.204, 5.898, 0.686], [3.166, 4.276, 7.124], [9.73, 3.578, 9.303], [7.712, 10.344, 5.484], [2.803, 6.138, 5.181], [9.764, 0.431, 8.413], [0.265, 1.527, 3.001], [4.116, 10.417, 9.389], [7.186, 8.123, 6.71], [4.814, 2.141, 8.517], [4.014, 1.695, 6.058], [0.342, 6.292, 2.026], [5.649, 10.56, 4.029], [8.677, 7.507, 1.942], [5.786, 0.92, 0.47], [3.305, 7.139, 7.827], [4.572, 8.174, 5.207], [0.047, 9.222, 3.558], [0.571, 5.144, 4.417], [7.507, 1.42, 8.05], [3.662, 1.877, 3.113], [5.343, 5.966, 6.672], [7.72, 5.344, 2.984], [7.143, 2.281, 5.37], [9.541, 9.347, 0.415], [1.571, 3.579, 1.788]], "Ti": [[7.27, 3.879, 4.123], [1.246, 6.218, 0.341], [4.364, 5.487, 4.202], [5.96, 9.216, 5.458], [9.09, 5.61, 1.487], [7.035, 7.143, 2.623], [8.877, 9.084, 4.54], [9.579, 4.999, 5.562], [5.463, 9.681, 0.016], [7.066, 6.214, 7.075], [3.95, 0.587, 7.51], [6.494, 4.9, 9.762], [0.412, 3.27, 3.308], [1.814, 4.556, 6.039]]}}, "structure_relaxed_by_dft": {"cubic_cell_side_angstrom": 10.549, "positions_angstrom": {"Al": [[1.816, 1.069, 10.04], [0.417, 3.455, 0.34], [6.716, 2.29, 1.199], [0.691, 0.326, 7.371], [4.091, 5.568, 7.893], [1.284, 9.845, 4.692], [3.138, 7.804, 6.152], [4.616, 2.066, 10.242], [0.073, 9.147, 9.587], [10.478, 4.854, 8.295], [7.166, 0.962, 4.132], [3.403, 3.162, 1.892], [2.755, 1.591, 4.775], [4.163, 0.176, 3.057]], "Hf": [[8.021, 7.767, 10.359], [7.92, 9.919, 7.592], [8.776, 1.923, 9.56], [4.005, 7.631, 1.653], [0.996, 7.037, 3.801], [6.173, 2.597, 7.072], [2.844, 8.755, 9.003], [10.366, 7.635, 7.004], [9.767, 0.242, 1.802]], "O": [[5.535, 4.188, 4.654], [1.16, 0.702, 5.734], [6.974, 9.424, 9.435], [0.954, 9.171, 7.944], [1.154, 4.718, 9.773], [9.194, 8.372, 8.614], [2.52, 7.847, 2.903], [7.034, 6.575, 8.921], [5.724, 10.361, 6.969], [8.34, 1.291, 0.902], [8.409, 10.496, 3.228], [7.211, 8.171, 4.13], [5.055, 3.223, 1.032], [4.314, 8.103, 10.215], [2.817, 10.402, 4.133], [1.498, 8.265, 5.528], [6.865, 4.23, 7.908], [4.765, 5.053, 9.422], [4.248, 9.691, 1.671], [2.016, 1.131, 8.273], [1.821, 3.1, 4.711], [7.006, 2.352, 2.926], [9.683, 9.431, 6.193], [9.701, 7.107, 5.057], [9.528, 6.193, 10.365], [6.381, 8.305, 1.168], [3.539, 4.615, 2.998], [7.239, 3.202, 10.288], [1.033, 6.021, 7.196], [2.919, 6.199, 0.778], [3.257, 9.498, 7.07], [9.729, 3.885, 1.602], [0.24, 1.672, 0.119], [1.563, 9.933, 10.339], [9.269, 3.569, 4.312], [1.152, 7.62, 9.759], [9.173, 5.893, 7.421], [7.721, 5.153, 5.56], [0.089, 3.874, 6.72], [5.192, 6.641, 2.95], [2.982, 2.056, 0.301], [7.181, 5.895, 0.708], [3.163, 4.271, 7.124], [9.725, 3.568, 9.286], [7.693, 10.33, 5.479], [2.793, 6.132, 5.18], [9.758, 0.409, 8.424], [0.271, 1.516, 3.0], [4.108, 10.404, 9.371], [7.17, 8.115, 6.706], [4.814, 2.139, 8.503], [4.029, 1.699, 6.05], [0.335, 6.289, 2.017], [5.645, 10.544, 4.022], [8.667, 7.498, 1.951], [5.789, 0.923, 0.447], [3.288, 7.127, 7.813], [4.568, 8.145, 5.189], [0.051, 9.194, 3.549], [0.577, 5.137, 4.404], [7.506, 1.426, 8.028], [3.654, 1.875, 3.114], [5.337, 5.959, 6.676], [7.71, 5.33, 2.985], [7.149, 2.285, 5.363], [9.522, 9.32, 0.415], [1.574, 3.575, 1.784]], "Ti": [[7.256, 3.86, 4.124], [1.233, 6.218, 0.329], [4.355, 5.494, 4.2], [5.944, 9.206, 5.46], [9.067, 5.6, 1.49], [7.021, 7.12, 2.617], [8.857, 9.066, 4.527], [9.571, 5.008, 5.554], [5.457, 9.67, 0.014], [7.063, 6.208, 7.074], [3.939, 0.594, 7.506], [6.489, 4.902, 9.759], [0.414, 3.27, 3.313], [1.816, 4.552, 6.033]]}}, "run_times": ["melt and quench on the learned potential PET-MAD-S 1.6 (with VASP's single points, to correct its pressure), 6 runs (96 to 104 atoms): 5,062 to 10,823 s each on 4 vCPUs (AMD EPYC).", "r²SCAN+rVV10 relaxation in VASP, 6 runs (96 to 104 atoms): 272 to 1,405 s each on 16 vCPUs (AMD EPYC, Intel Xeon).", "r²SCAN response to a field in VASP, 4 runs (96 to 104 atoms): 709 to 2,254 s each on 16 vCPUs (AMD EPYC, Intel Xeon).", "r²SCAN+rVV10 force constants in VASP, 4 runs (96 to 104 atoms): 681 to 1,100 s each on 16 vCPUs (AMD EPYC, Intel Xeon).", "r²SCAN+rVV10 elastic constants in VASP, 5 runs (96 to 104 atoms): 981 to 4,061 s each on 16 vCPUs (AMD EPYC, Intel Xeon).", "HSE06 levels in VASP, 4 runs (96 to 104 atoms): 156 to 373 s each on 16 vCPUs (AMD EPYC, Intel Xeon).", "r²SCAN optical spectrum in VASP, 4 runs (96 to 104 atoms): 598 to 1,093 s each on 16 vCPUs (AMD EPYC).", "r²SCAN+rVV10 elastic constants in VASP, with no result: 1,167 s on 16 vCPUs (AMD EPYC)."]}